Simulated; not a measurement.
{"formula": "MnGa4Al", "space_group": "I4/mcm", "property": "plasma frequency and Fermi velocity", "method": {"name": "r²SCAN", "program": "The DFT code and BoltzTraP2 26.3.1", "known_error": "In our tests on 28 metals, its plasma frequencies missed the measured ones by 13% in the median and were mostly too high, most of all in the magnets Fe and FeSn, at 1.7 and 2.6 times the measured."}, "notes": ["BoltzTraP2 interpolated the bands from 2280 irreducible k-points. The sums over the Fermi surface are at 300 K, without spin–orbit coupling. The plasma frequency is Drude's, unscreened. All electrons are taken to have one mean free path λ, which isn't calculated. Correlations that make electrons heavier are left out.", "These are the figures of the magnetic order that is given, and can change much with that order.", "The remaining notes are on the crystal's structure and ground state.", "r²SCAN can give a metal moments that are too large, or that the real one lacks, and can choose the wrong order."], "values": {"plasma_frequency_eV": 3.48, "rms_fermi_velocity_1e5_m_per_s": 4.12, "resistivity_times_mean_free_path_1e-16_ohm_m2": 18.2, "lowest_plasma_frequency_eV": 2.8, "highest_plasma_frequency_eV": 3.78, "resistivity_times_mean_free_path_along_best_axis_1e-16_ohm_m2": 16.0, "resistivity_times_mean_free_path_along_worst_axis_1e-16_ohm_m2": 25.3}, "structure": {"cell": {"a": 6.353, "c": 9.857}, "sites": [["Mn", "4a", 0, 0, 0.25], ["Ga", "16l", 0.1581, 0.6581, 0.1418], ["Al", "4c", 0, 0, 0]], "relaxed_in": "r²SCAN", "starting_structure": "a calculated one from the Alexandria database"}, "ground_state": {"method": "r²SCAN", "program": "dft", "energy_above_hull_meV_per_atom": 83, "magnetic_order": "antiferromagnetic"}, "notes_on_the_results": {"notes": ["The plasma frequency is 3.78 eV in the ab plane and 2.80 along c, with a root mean square of 3.48. On their own k-mesh, these sums have 0.45 states per eV and atom at the Fermi level.", "The resistivity times λ is 16.0 × 10⁻¹⁶ Ω m² in the ab plane and 25.3 along c, with a harmonic mean of 18.2."]}, "run_times": {"this_property": ["r²SCAN single point with band energies, 15 runs (24 atoms, 216 k-points, spin-polarised): from 47 s (bands at 30 k-points) to 2.8 min (bands at 570 k-points) on 16 vCPUs (AMD EPYC), summing to 30 min.", "BoltzTraP2, band interpolation and Boltzmann transport, 6 runs (24 atoms, 20 bands): from 4 s (30 irreducible k-points) to 74 s (2,280 irreducible k-points) on 4 vCPUs (AMD EPYC), summing to 2.1 min.", "Together these used 8.2 vCPU-hours."]}}